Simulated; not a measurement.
{"material": "amorphous SiO₂/largely crystalline HfO₂ with an oxide layer of 75% B and 25% Sm", "family": "dipole layers between amorphous silica and largely crystalline hafnia", "design": {"dopant": "Sm", "codopant": "B", "share": 75}, "added_cations_1e14_per_cm2": {"B": 5.44, "Sm": 1.81}, "method": "Learned potentials made this structure. NEP89 quenched the two films, and PET-MAD relaxed them, and then, with every mass set to 25 u, melted the middle of the stack at 5000 K, held it at 3200 K for 4.5 ps, cooled it to 1400 K in 9 ps and then to 100 K, and relaxed it. r²SCAN in our DFT code at 500 eV (PAW, Γ point, dipole correction) then relaxed it for up to 12 steps, towards 0.12 eV/Å. Atoms tagged 0 stayed where the potentials put them, and those tagged 2 moved as one body. The undoped stacks' and crystalline oxides' values were calculated beforehand in our DFT code, with the same PAW files. A threshold shift is the vacuum step of a blank, which is the same stack with a layer of HfO₂, less this stack's. The learned potential is poor for open 4f shells, so it melted Y in place of Sm, and only the DFT relaxation tells the two apart. There Sm is trivalent, with its 4f electrons held in the core, so their levels are left out of the gap.", "check_against_measurements": "This method missed its check: for six elements, differences between mean shifts were 0.32 V off, where 0.25 was allowed and predicting no change gives 0.44. That supports a large change's direction, and not its size. The other quantities are unchecked. No measured shift was compared for B. No measured shift was compared for Sm.", "limits": "There is no silicon channel, gate metal or fixed charge, and the layer was put at the interface by hand. The potentials have no explicit long-range electrostatics. PET-MAD's energies favour large dipoles more than r²SCAN's do, so it probably exaggerates differences between layers. The slab's free faces can set its gap. The melt's height is fixed by an assumed volume for each oxide, which the added thickness mostly repeats.", "note": "This is one small glass. Its step scatters from glass to glass by 0.6 to 1.2 V, depending on the layer, so only the mean of many is a prediction. A state's shares are as our DFT code divides it among the atoms, and another division would give other shares.", "caution": "Some of these results are doubtful; see the notes after them.", "zero_of_the_shifts": "The blank only adds HfO₂ to HfO₂, which should shift nothing, yet its vacuum step lies 0.26 ± 0.05 V from that of the stack with no layer, for an unknown cause. So the zero of these shifts is unsure by about that much, and those from the blank were mostly more negative than the measured ones. This layer's mean shift is negative from the blank and positive from the stack with no layer, so the calculation doesn't show which way it moves a threshold.", "threshold_shift_of_all_cells_V": {"mean": -0.208, "standard_error": 0.078, "cells": 127, "mean_from_the_stack_with_no_layer": 0.052}, "r2SCAN": {"vacuum_step_hafnia_less_silica_eV": -1.059, "slab_gap_eV": 3.963, "highest_filled_state_shares": {"O": 0.95, "Si": 0.02, "Hf": 0.02, "B": 0.01, "Sm": 0.01}, "lowest_empty_state_shares": {"O": 0.39, "Si": 0.0, "Hf": 0.61, "B": 0.0, "Sm": 0.0}, "threshold_shift_V": -0.77, "largest_force_left_eV_per_angstrom": 0.096, "dopants": {"B": {"effective_coordination_number": 2.89, "oxygen_bond_angstrom": 1.367, "share_of_its_oxygens_on_Si": 0.29, "share_of_its_oxygens_on_Hf": 0.65}, "Sm": {"effective_coordination_number": 5.15, "oxygen_bond_angstrom": 2.292, "share_of_its_oxygens_on_Si": 0.18, "share_of_its_oxygens_on_Hf": 0.82}}, "Si_O_Si_bridges": 45, "oxygens_on_one_Si": 7, "O_O_bonds": 0}, "structure_from_the_learned_potentials": {"cell_angstrom": [10.5, 10.5, 29.0], "elements": "O O Si O O Si O O O O Si Si O Si O O Si Si Si O Si O O O Si Si O O O O Si Si O O O O Si O O O O O Si O Si Si O Si O O O O Si O O O O O O O O Si O Si Si Si O O Si O O O O O Hf O O O O O O Hf Hf Hf Hf O Hf Hf O O O O O O O Hf O Hf O O O O O O Hf O Hf Hf O O Hf O Hf O O O O O Hf Hf Hf O O Hf O O O Hf O O O Hf Hf O O Hf O O O O Hf Hf O O B O O B O Sm B B Sm O O O O B O O O O O B", "tags": "10011100110111100111001010010100011010000001010000110001011001111111010121122121211112211111222221211221122211222122111111112222111221221211222211111111111111111111", "positions_angstrom": [[0.149, 4.156, 11.611], [4.109, 6.675, 7.501], [1.584, 4.051, 8.025], [9.417, 10.253, 12.05], [6.72, 6.455, 11.183], [1.645, 4.401, 11.185], [2.352, 7.379, 5.748], [8.678, 5.124, 7.642], [3.864, 2.128, 9.958], [8.817, 3.552, 9.768], [1.629, 8.667, 6.469], [7.83, 6.522, 12.463], [8.223, 4.565, 15.411], [1.447, 9.023, 9.588], [8.937, 6.303, 13.877], [1.655, 8.47, 8.095], [7.398, 9.168, 8.558], [6.764, 8.805, 14.19], [9.897, 1.175, 12.629], [2.664, 3.191, 11.905], [3.836, 0.393, 6.326], [2.869, 3.189, 7.557], [4.241, 6.546, 10.558], [0.127, 3.354, 7.86], [3.016, 7.017, 11.462], [7.943, 5.652, 6.278], [7.91, 9.407, 5.458], [10.394, 9.125, 9.971], [6.96, 10.434, 7.637], [2.051, 7.935, 10.588], [5.672, 6.67, 7.921], [6.789, 10.482, 6.017], [5.194, 10.15, 5.776], [2.261, 10.426, 9.746], [6.048, 9.855, 13.056], [5.534, 3.272, 6.683], [9.12, 9.089, 10.981], [0.074, 8.82, 5.981], [6.182, 8.06, 8.617], [6.534, 6.389, 6.59], [7.602, 4.289, 5.405], [2.514, 9.981, 6.074], [3.943, 3.288, 6.327], [4.779, 10.303, 10.566], [9.007, 8.393, 6.183], [4.903, 0.079, 12.209], [3.984, 0.674, 7.932], [2.973, 6.073, 6.495], [8.116, 2.613, 7.308], [3.692, 1.853, 5.573], [0.886, 1.578, 11.971], [1.851, 4.35, 9.611], [9.042, 3.619, 8.156], [3.614, 4.779, 5.673], [7.008, 1.477, 5.372], [6.735, 7.339, 13.455], [8.846, 6.849, 5.631], [2.186, 5.707, 11.921], [8.22, 4.898, 12.071], [8.65, 8.45, 7.782], [5.913, 5.393, 8.889], [3.741, 0.565, 9.523], [8.879, 2.331, 12.122], [9.076, 3.762, 11.377], [4.282, 2.826, 11.336], [5.575, 5.62, 10.491], [8.924, 7.695, 11.808], [5.119, 4.174, 11.162], [7.038, 2.917, 6.142], [7.841, 9.507, 10.063], [1.665, 5.462, 7.246], [4.951, 1.737, 12.314], [0.499, 5.998, 23.621], [3.355, 7.847, 12.801], [2.62, 4.238, 19.546], [8.139, 7.739, 21.613], [5.418, 0.744, 21.808], [9.978, 6.19, 15.922], [8.183, 2.487, 23.567], [3.831, 3.994, 17.764], [0.493, 2.498, 23.626], [2.868, 7.936, 19.388], [10.478, 6.004, 18.059], [5.561, 2.582, 18.129], [5.739, 9.303, 17.576], [0.492, 9.5, 23.628], [6.891, 4.238, 23.194], [8.005, 7.856, 19.502], [6.826, 9.496, 19.472], [6.246, 4.675, 18.777], [6.144, 5.483, 16.12], [9.282, 7.765, 17.956], [8.139, 4.236, 21.609], [8.183, 9.484, 23.573], [5.418, 4.243, 21.804], [1.641, 7.749, 23.199], [0.168, 0.746, 21.81], [2.916, 0.845, 19.587], [2.889, 7.755, 21.612], [1.307, 7.608, 18.16], [6.571, 7.441, 18.112], [8.139, 0.735, 21.614], [5.418, 7.747, 21.806], [1.63, 2.441, 19.478], [7.978, 0.7, 19.383], [0.166, 7.748, 21.812], [4.303, 2.494, 22.093], [6.889, 7.739, 23.197], [3.957, 1.016, 17.78], [6.015, 8.956, 15.651], [1.639, 0.748, 23.202], [8.188, 5.983, 23.567], [9.554, 2.493, 22.096], [4.173, 2.528, 19.965], [5.742, 2.492, 23.621], [2.934, 9.5, 23.572], [9.337, 2.472, 19.941], [0.4, 9.469, 16.094], [8.045, 4.128, 19.522], [5.098, 6.041, 17.682], [1.416, 0.353, 14.965], [4.142, 8.075, 17.86], [4.02, 9.581, 20.009], [0.046, 9.353, 18.056], [2.89, 4.246, 21.608], [2.94, 5.998, 23.563], [2.937, 2.502, 23.57], [9.556, 5.992, 22.095], [6.61, 3.205, 16.548], [1.548, 4.449, 17.366], [9.321, 4.287, 17.975], [9.552, 9.495, 22.099], [6.888, 0.738, 23.199], [8.979, 6.01, 19.892], [5.746, 5.992, 23.618], [4.306, 5.995, 22.09], [9.345, 9.44, 19.951], [0.168, 4.243, 21.81], [3.873, 6.065, 19.73], [3.341, 5.884, 16.512], [1.644, 4.246, 23.197], [4.302, 9.496, 22.097], [5.741, 9.492, 23.625], [2.889, 0.752, 21.615], [2.775, 9.051, 13.106], [2.203, 2.006, 13.951], [3.33, 0.017, 15.712], [9.004, 5.643, 15.102], [1.135, 5.494, 19.663], [10.07, 8.126, 14.497], [3.058, 0.805, 16.744], [1.872, 2.154, 12.705], [0.095, 2.518, 17.966], [3.426, 10.211, 12.808], [1.541, 9.163, 13.693], [8.302, 9.162, 14.459], [10.168, 1.027, 14.197], [6.981, 4.417, 16.017], [6.498, 0.742, 17.818], [1.757, 1.337, 16.826], [6.878, 2.408, 19.633], [9.455, 0.624, 17.961], [1.62, 9.868, 19.193], [2.849, 4.773, 17.019]]}, "structure_after_r2SCAN": {"cell_angstrom": [10.5, 10.5, 29.0], "elements": "O O Si O O Si O O O O Si Si O Si O O Si Si Si O Si O O O Si Si O O O O Si Si O O O O Si O O O O O Si O Si Si O Si O O O O Si O O O O O O O O Si O Si Si Si O O Si O O O O O Hf O O O O O O Hf Hf Hf Hf O Hf Hf O O O O O O O Hf O Hf O O O O O O Hf O Hf Hf O O Hf O Hf O O O O O Hf Hf Hf O O Hf O O O Hf O O O Hf Hf O O Hf O O O O Hf Hf O O B O O B O Sm B B Sm O O O O B O O O O O B", "tags": "10011100110111100111001010010100011010000001010000110001011001111111010121122121211112211111222221211221122211222122111111112222111221221211222211111111111111111111", "positions_angstrom": [[0.106, 4.22, 11.592], [4.109, 6.675, 7.501], [1.584, 4.051, 8.025], [9.442, 10.294, 12.018], [6.648, 6.542, 11.154], [1.604, 4.462, 11.168], [2.352, 7.379, 5.748], [8.678, 5.124, 7.642], [3.823, 2.167, 9.948], [8.804, 3.523, 9.753], [1.629, 8.667, 6.469], [7.786, 6.568, 12.397], [8.167, 4.572, 15.238], [1.442, 9.066, 9.571], [8.902, 6.289, 13.733], [1.655, 8.47, 8.095], [7.398, 9.168, 8.558], [6.742, 8.876, 14.13], [9.898, 1.226, 12.604], [2.638, 3.266, 11.873], [3.836, 0.393, 6.326], [2.869, 3.189, 7.557], [4.185, 6.519, 10.485], [0.127, 3.354, 7.86], [3.016, 7.047, 11.427], [7.943, 5.652, 6.278], [7.91, 9.407, 5.458], [10.388, 9.151, 9.939], [6.96, 10.434, 7.637], [2.068, 8.015, 10.593], [5.672, 6.67, 7.921], [6.789, 10.482, 6.017], [5.194, 10.15, 5.776], [2.23, 10.481, 9.713], [6.056, 9.908, 12.977], [5.534, 3.272, 6.683], [9.119, 9.139, 10.948], [0.074, 8.82, 5.981], [6.182, 8.06, 8.617], [6.534, 6.389, 6.59], [7.602, 4.289, 5.405], [2.514, 9.981, 6.074], [3.943, 3.288, 6.327], [4.775, 10.348, 10.525], [9.007, 8.393, 6.183], [4.903, 0.134, 12.16], [3.984, 0.674, 7.932], [2.973, 6.073, 6.495], [8.116, 2.613, 7.308], [3.692, 1.853, 5.573], [0.877, 1.642, 11.93], [1.836, 4.388, 9.601], [9.042, 3.619, 8.156], [3.614, 4.779, 5.673], [7.008, 1.477, 5.372], [6.731, 7.402, 13.417], [8.846, 6.849, 5.631], [2.126, 5.78, 11.894], [8.129, 4.933, 11.946], [8.65, 8.45, 7.782], [5.913, 5.393, 8.889], [3.718, 0.605, 9.512], [8.861, 2.374, 12.128], [9.041, 3.789, 11.351], [4.254, 2.871, 11.32], [5.549, 5.638, 10.474], [8.903, 7.74, 11.754], [5.113, 4.202, 11.159], [7.038, 2.917, 6.142], [7.836, 9.56, 10.047], [1.665, 5.462, 7.246], [4.928, 1.786, 12.29], [0.446, 6.134, 23.422], [3.451, 7.881, 12.732], [2.567, 4.363, 19.342], [8.086, 7.875, 21.413], [5.365, 0.88, 21.608], [9.925, 6.199, 15.772], [8.13, 2.624, 23.367], [3.761, 4.116, 17.554], [0.44, 2.634, 23.427], [2.826, 8.077, 19.192], [10.395, 6.116, 17.901], [5.503, 2.702, 17.943], [5.639, 9.464, 17.465], [0.438, 9.637, 23.428], [6.838, 4.375, 22.995], [7.944, 7.981, 19.307], [6.782, 9.639, 19.29], [6.177, 4.783, 18.562], [6.149, 5.623, 15.936], [9.2, 7.883, 17.74], [8.086, 4.373, 21.409], [8.13, 9.62, 23.373], [5.365, 4.38, 21.605], [1.588, 7.885, 22.999], [0.115, 0.882, 21.611], [2.842, 0.981, 19.395], [2.836, 7.891, 21.412], [1.228, 7.701, 18.03], [6.46, 7.572, 17.994], [8.086, 0.872, 21.415], [5.365, 7.883, 21.607], [1.576, 2.566, 19.25], [7.932, 0.834, 19.181], [0.113, 7.885, 21.612], [4.25, 2.63, 21.894], [6.836, 7.875, 22.998], [3.981, 1.077, 17.636], [5.967, 9.027, 15.564], [1.586, 0.885, 23.002], [8.135, 6.119, 23.368], [9.501, 2.629, 21.896], [4.11, 2.661, 19.768], [5.689, 2.628, 23.422], [2.881, 9.636, 23.372], [9.274, 2.601, 19.726], [0.447, 9.544, 15.967], [7.973, 4.254, 19.334], [5.048, 6.168, 17.464], [1.49, 0.359, 14.822], [4.047, 8.198, 17.648], [3.994, 9.72, 19.8], [-0.008, 9.447, 17.901], [2.837, 4.383, 21.409], [2.886, 6.135, 23.363], [2.884, 2.638, 23.37], [9.503, 6.129, 21.896], [6.457, 3.305, 16.312], [1.494, 4.605, 17.144], [9.208, 4.43, 17.776], [9.499, 9.632, 21.899], [6.835, 0.875, 22.999], [8.92, 6.144, 19.701], [5.693, 6.128, 23.419], [4.253, 6.132, 21.89], [9.295, 9.555, 19.761], [0.115, 4.38, 21.611], [3.809, 6.195, 19.516], [3.307, 6.001, 16.266], [1.591, 4.382, 22.997], [4.249, 9.632, 21.897], [5.688, 9.628, 23.425], [2.836, 0.889, 21.415], [2.826, 9.064, 13.027], [2.21, 2.095, 13.9], [3.407, 0.06, 15.575], [8.96, 5.644, 14.956], [1.04, 5.547, 19.478], [10.058, 8.169, 14.337], [3.106, 0.872, 16.582], [1.858, 2.236, 12.662], [0.024, 2.631, 17.658], [3.427, 10.259, 12.755], [1.58, 9.153, 13.574], [8.265, 9.278, 14.396], [10.198, 1.066, 14.161], [6.905, 4.5, 15.818], [6.488, 0.882, 17.617], [1.817, 1.403, 16.652], [6.819, 2.535, 19.443], [9.387, 0.693, 17.753], [1.577, 9.981, 19.018], [2.798, 4.908, 16.799]]}, "notes_on_the_results": {"known_limit": "Where our DFT code holds a lanthanide's 4f shell in the core, it uses pslibrary's PAW files with an added f projector. That projector was set by agreement with VASP, so a repeat in VASP isn't wholly independent. "}, "run_times": ["melt and quench of 2 cells with the learned potential PET-MAD, 64 runs (164 atoms): 2,184 to 7,458 s each on 4 vCPUs (AMD EPYC, Intel Xeon).", "r²SCAN relaxation in our DFT code, 128 runs (164 atoms): 127 to 865 s each on 16 vCPUs (AMD EPYC, Intel Xeon).", "HSE06 single point in our DFT code, 4 runs (164 atoms): 640 to 742 s each on 16 vCPUs (AMD EPYC, Intel Xeon)."]}